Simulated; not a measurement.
{"film": "amorphous In–Sn oxide (In:Sn = 1:1)", "defect": "an oxygen vacancy", "series": "Oxygen vacancies in amorphous In–Sn oxide (In:Sn = 1:1), from site to site", "method": "Plane-wave PAW DFT in our DFT code, at the one k-point (¼, ¼, ¼) and at the film's own fixed lattice. r²SCAN found the structures, with the middle of a smooth cutoff at 330 eV in the searches and then at 540 eV. HSE06, DD-PBE0 and HISS are single points at those structures, at 510 eV. DD-PBE0 has 1/ε∞ = 0.252 of exact exchange, by the film's calculated ε∞, and HISS is a double range-separated hybrid. An even number of electrons was relaxed without spin, and then tested for a lower magnetic state in r²SCAN, but in the hybrids only at saddles with a narrow gap. \"HSE06, relaxed\" is no single point, but has each structure converged again in HSE06. At each charge DFT relaxed starting structures about the site, and for a full shell that stayed there a learned potential proposed more. The lowest form at the site was taken, which needn't be the lowest in the cell. Where hops were searched, it then settled, step by step, into any lower minimum that it reaches with its electrons kept, either over less than 0.2 eV or, if that minimum is no hop away, by a way no higher than its lowest hop. Values are for the settled form unless they say otherwise. A vacancy lies at that O site of the perfect film which is left over when all O are matched to those by the least movement, so it can move while trapped electrons stay on some of the same metals. An ionised one often settles at another site, and its main level then includes that move. Annealing, which wasn't done, would let an ionised one find lower sites and the glass close up further about it, and so raise its levels. Where no other start held two electrons, some moved metals or an O by 1 to 3 Å to make room for them, and how fast such a form arises is unknown. A formation energy has the Fermi level at the conduction edge, counts O from ½O₂ and H from ½H₂ at rest, and has Kumagai and Oba's correction for a charge's images. A level (q/q′) is the Fermi level at which those charges tie. Levels are counted from the same method's conduction edge in the perfect cell, with its atoms at rest, so a negative one is in the gap and a positive one in the band. That edge is at Γ, from a 2×2×2 mesh. Electrons that spread over more than a quarter of the atoms are the band's, and give no value. Atoms' shares and charges, lengths and harmonic wavenumbers are r²SCAN's. A free energy adds the ideal gas and three modes for each atom that comes or goes, and no other change in the film's vibrations or edges. To see whether the glass itself had relaxed, each full shell's form was undone, with any missing O put back in the best of up to 25 holes. A form one hop away wasn't, and may include such a gain. It's the end of one of the lowest few hops, and others may end lower. A metal counts as bonded to O and to H within 2.65 and 2.45 Å for In and 2.6 and 2.35 Å for Sn. A bond to O is broken or made if it passes that by 0.15 Å on both sides. Coordinates are in Å from the O, the vacant site, the H or the middle of two H.", "film's_making": "The film is modelled by 6 cubic and periodic cells of 154 atoms, with no surface and no hydrogen of their own. They're fully oxidised (In at +3, Sn at +4), so no cation dopes them, and they have no carriers. A learned potential cooled each from a melt, at 30 K/ps from 1,900 to 700 K, at no pressure. Its cations began mixed at random, and cells so small can't show whether they would separate. 1 more of this film's cells was dropped for beginning to crystallise. r²SCAN relaxed the cells to zero pressure, though a cube keeps a shear stress, mostly of 1 to 2 GPa, and aged them: it put a vacancy (neutral, and +2) or a proton at each O, or a hydride beside each metal atom, relaxed, undid that and relaxed again, and kept forms that were over 0.04 eV lower with no O–O or metal–metal bond. A wider search can still find lower ones. A sputtered or ALD film isn't made so, and its structure may differ.", "known_errors": "A random sample of defects was repeated, across some tens of amorphous oxides of In or Sn with various other cations. At the same structures, 34 r²SCAN levels differed in VASP by 0.03 eV, and 70 formation energies by 0.05 (root mean squares; 2 and 4% of the gap). From each method's conduction edge, 136 levels lay on average 0.53 eV higher in r²SCAN than in the RPA with G₀W₀'s edge, and 0.38 higher in HSE06 (20 and 14% of G₀W₀'s gap). DD-PBE0's and HISS's differed from the RPA's by 2 and 4% of it (root mean squares), though their gaps are 19 and 23% wider. None of those was a one-electron level, or that of a hydroxyl's own search. The following tests are of the same methods in amorphous In–Ga–Zn oxides, and not in this film. At 34 sites r²SCAN's search was repeated with twice the effort and another seed. Of their 60 forms, 49 kept their energy within 0.05 eV. Seven came out lower, by up to 0.4 eV (about 30% of r²SCAN's gap), and four higher, by up to 0.75. Forms in five compositions were relaxed again in cells eight times as large, in r²SCAN at the lower cutoff and with no new search. Some bare vacancies then gave their electrons to the band, and fell by 0.4 to 1.5 eV (30% of r²SCAN's gap or more), so the small cell can hold forms that a film wouldn't. They were all three neutral ones whose filled level lay within 0.3 eV of the conduction edge, three of 13 from there to 0.7, and seven of nine at +1 within 0.6, but none of 13 deeper forms. With electrons kept at the defect, 39 levels moved by 0.05 eV (root mean square; 4% of that gap), and 81 formation energies by 0.06, but 20 others, in which more than five atoms move over 0.5 Å, by 0.18 (15%). Where the ionised vacancy barely stays at its site, how far it settles depends on the search. ", "lab_check": "Nothing that this method gives for defects in this film has been checked against measurements. Against six measured amorphous oxides with Sn or Mg, HSE06's gaps were on average 31% too narrow, and HISS's and DD-PBE0's 12 and 15% off (root mean squares). What follows is of the same method in oxides of In, Ga and Zn alone. We found no measured thermodynamic level or formation energy of this defect in an amorphous film, so those and their trends with composition are unchecked. In crystalline ZnO, each method makes the vacancy deep, with no stable +1 charge, as is observed. Its filled level's depth there was 32% (1.0 eV) less than its absorption peak's energy in HSE06, which misses our bar of 0.8 eV, and 9 to 11% less in DD-PBE0 and HISS. With no bar set, 53 neutral vacancies' filled levels in amorphous InGaZnO₄ were compared with the mean optical depths of states in two sorts of transistor, which were put down to vacancies only by comparison with DFT. On average HSE06's were 17 and 31% too shallow, DD-PBE0's 36 and 13% too deep, and HISS's within 15%. HSE06's gap of amorphous InGaZnO₄ is 21% under measured ones, and DD-PBE0's and HISS's are 8 to 9% over.", "cell": {"atoms": "In28 Sn28 O98", "side_Å": 12.61, "film's_density_g/cm³": 6.7}, "site": "cell 3, site 122 (In2Sn), an O that was chosen at random, apart from its cell's others", "that_O_in_the_perfect_film": {"its_metals_(and_how_many_O_each_has)": "Sn at 2.07 Å (5 O), In at 2.14 Å (6 O), In at 2.16 Å (6 O)", "Bader_charge_e": -1.27, "electron's_potential_energy_over_the_mean_at_O_eV": 0.05, "atoms_within_3.5_Å_xyz": "O 0.00 0.00 0.00; Sn 0.24 0.91 -1.84; In 2.05 0.25 0.57; In -1.49 0.14 1.56; O 2.22 0.21 -1.64; O 1.58 2.33 0.31; O -0.89 -1.88 2.07; O -0.60 2.64 -1.29; O -1.50 0.25 -2.60; O -2.96 0.48 -0.22; O -1.75 2.36 1.20; In -2.53 -1.35 -1.68; O -0.17 1.38 3.04; O 2.80 -1.76 0.70; O -0.88 -2.94 -1.43"}, "cell's_gap_eV": {"r²SCAN": 0.71, "HSE06": 1.7, "DD-PBE0": 2.42, "HISS": 2.7, "HSE06, relaxed": 1.74}, "calculated_static_permittivity_in_the_correction": 15.3, "charges": [{"charge": "+2", "starting_structures": "28, of which 4 went to another place or bonding", "film's_change": {"furthest_move": "O by 0.91 Å", "move_over_0.5_Å": "3 O, 3 In and 2 Sn", "bonds_broken": "3 In–O and 2 Sn–O", "bonds_made": "6 In–O"}, "atoms_within_3.5_Å_xyz": "In 2.15 0.39 0.67; O 1.83 0.08 -1.46; Sn 0.27 0.96 -2.41; O -0.50 2.42 -1.31; In -1.62 0.19 2.34; O 1.61 2.38 0.41; O 0.20 1.16 2.66; O -0.98 -1.86 2.13; O -2.97 0.36 -0.35; O -1.72 2.22 1.23; O -1.48 0.14 -2.84; O -0.91 -2.84 -1.37; O 2.74 -1.67 0.78; In -2.59 -1.39 -1.68; Sn -2.49 2.29 -0.76", "formation_energy_eV": {"r²SCAN": 2.77, "HSE06": 2.85, "DD-PBE0": 3.5, "HISS": 3.97}, "of_which_the_images'_correction_in_r²SCAN_eV": 0.27, "a_lower_form_one_hop_away": {"hop": "the vacancy moves", "barrier_in_r²SCAN_eV": 0.67, "formation_energy_eV": {"r²SCAN": 2.37, "HSE06": 2.39, "DD-PBE0": 3.03, "HISS": 3.49, "HSE06, relaxed": 2.48}}}, {"charge": "+1", "starting_structures": "6, of which 6 gave electrons to the conduction band", "no_form": "r²SCAN found none here, and the hybrids weren't tried."}, {"charge": "0", "starting_structures": "30, of which 6 gave electrons to the conduction band", "trapped_electrons": {"of_the_highest_filled_level": "Sn with 4 O has 28% (and gains 0.88 e), In with 5 O has 5% (and gains 0.13 e)", "closest_of_those_metals": "Sn–In at 3.23 Å, against 3.09 in the perfect film"}, "film's_change": {"furthest_move": "O by 1.03 Å", "move_over_0.5_Å": "3 O and 2 In", "bonds_broken": "2 In–O and 2 Sn–O", "bonds_made": "3 In–O"}, "atoms_within_3.5_Å_xyz": "Sn 0.14 0.80 -2.00; In 2.19 0.37 0.45; In -1.62 0.23 2.33; O 1.58 2.36 0.34; O -0.95 -1.81 2.11; O -0.59 2.60 -1.30; O 2.47 0.24 -1.70; O -2.99 0.44 -0.37; O 0.10 1.32 2.80; O -1.75 2.27 1.25; O -0.89 -2.84 -1.41; O 2.79 -1.69 0.68; O -1.65 0.25 -2.90; In -2.58 -1.33 -1.72", "trapped_electrons'_Kohn–Sham_level_eV": {"r²SCAN": -0.12, "HSE06": -0.53, "DD-PBE0": -1.17, "HISS": -0.93, "HSE06, relaxed": -0.75}, "formation_energy_eV": {"r²SCAN": 3.63, "HSE06": 3.44, "DD-PBE0": 3.47, "HISS": 3.91, "HSE06, relaxed": 3.43}}], "level_(+2/0)_from_the_conduction_edge_eV": {"r²SCAN": 0.43, "HSE06": 0.29, "DD-PBE0": -0.01, "HISS": -0.03}, "that_level_with_the_lower_forms_one_hop_away_eV": {"r²SCAN": 0.63, "HSE06": 0.53, "DD-PBE0": 0.22, "HISS": 0.21, "HSE06, relaxed": 0.48}, "stable_charge_at_the_conduction_edge,_before_any_hop": {"r²SCAN": "+2", "HSE06": "+2", "DD-PBE0": "0", "HISS": "0"}, "those_methods_agree_on_it": false, "notes": ["At charge +2, relaxing in HSE06 led to another structure, with a move of 0.7 Å, so that has no value.", "At charge 0, in r²SCAN, the highest filled level lies over the conduction edge or within 0.3 eV of it, so in a larger cell the band may take its electrons.", "At charge 0, r²SCAN's search found a way under 0.2 eV high on which it gives electrons to the conduction band.", "In DD-PBE0 and HISS, the other charge is the stable one after that hop."], "note_on_the_runs": "A run of rough relaxations has up to four, with the time of all and the steps of the longest.", "run_times": ["rough r²SCAN relaxations of a search, in our DFT code, 44 runs (153 to 154 atoms): 69 to 2,956 s each on 4 vCPUs (AMD EPYC, AMD EPYC 9755, Intel Xeon).", "relaxations with a learned potential, and not DFT, 2 runs (153 atoms): 11 to 16 s each on one shared H100.", "r²SCAN relaxation and single point, in our DFT code, 4 runs (153 to 154 atoms): 162 to 317 s each on 8 vCPUs (AMD EPYC, Intel Xeon).", "single points in HSE06, DD-PBE0, HISS, with the search for lower states, in our DFT code, 2 runs (153 atoms): 904 to 928 s each on 16 vCPUs (AMD EPYC).", "HSE06 relaxation and single point, in our DFT code, 2 runs (153 atoms): 422 to 572 s each on 16 vCPUs (AMD EPYC, Intel Xeon).", "the molecule O₂ in each method, in our DFT code (2 atoms): 72 s on one H200.", "r²SCAN force constants by finite differences, in our DFT code (154 atoms): 237 s on 8 vCPUs (AMD EPYC).", "single points in HSE06, DD-PBE0, HISS, with the search for lower states, in our DFT code (154 atoms): 45 s on one H100.", "HSE06 relaxation and single point, in our DFT code (154 atoms): 21 s on one H100.", "single points in r²SCAN, HSE06, DD-PBE0, HISS, with the search for lower states, in our DFT code (154 atoms): 137 s on one H100.", "single points in HSE06, with the search for lower states, in our DFT code (154 atoms): 36 s on one H100."]}